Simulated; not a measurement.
{"series": "Responses to fields and strains: Wurtzites with 6 Zr on cation sites and 2 cation vacancies, in a cell of 48 formula units, stress-free", "what_changes": "the host", "about": "These values are gathered from the members' own records, and the series may have further members that aren't given here. A pair of members is compared in the methods that have both. The methods disagree on it if two put it in opposite orders, each by more than any stated margin, and it's otherwise too close to tell if one is within that margin. Signs are counted likewise. A percentage is null where the mean size is within the margin. Agreement between methods doesn't show that they're right.", "quantities": [{"quantity": "the wurtzite phase's static permittivity along c", "methods_and_checks": [{"for": ["AlN", "Al0.75Sc0.25N"], "about": "DFT, for one domain at 0 K, from structures that the learned potential PET-MAD proposed. Each functional has its own relaxations. Against measurements, the static permittivity of stress-free cells in r²SCAN+rVV10 had errors of −35 to +15% (9 values) in AlN and its alloys."}, {"for": ["GaN"], "about": "DFT, for one domain at 0 K, from structures that the learned potential PET-MAD proposed. Each functional has its own relaxations. Against measurements, the static permittivity of stress-free cells in r²SCAN+rVV10 had errors of +0 to +1% (2 values) in GaN."}], "members": [{"member": "AlN", "r²SCAN+rVV10": 13.25, "r²SCAN": 13.15, "PBEsol": 14.37, "LDA": 14.13, "HSE06": 13.16}, {"member": "GaN", "r²SCAN+rVV10": 14.72, "r²SCAN": 14.93, "PBEsol": 15.73, "LDA": 15.18, "HSE06": 14.62}, {"member": "Al0.75Sc0.25N", "r²SCAN+rVV10": 17.28, "r²SCAN": 17.44, "PBEsol": 18.9, "LDA": 18.48, "HSE06": 17.23}], "agreement": {"margin": 0.05, "all methods": {"on_each_member's_sign": {"agree": 3, "disagree": 0}, "on_each_pair's_order": {"agree": 3, "disagree": 0}}, "r²SCAN against r²SCAN+rVV10": {"on_each_member's_sign": {"agree": 3, "disagree": 0}, "on_each_pair's_order": {"agree": 3, "disagree": 0}, "mean_difference": 0.09, "mean_absolute_difference_as_percent_of_the_mean_size": 1.0, "mean_absolute_difference_in_changes_between_members_as_percent_of_their_mean_size": 7.7}, "PBEsol against r²SCAN+rVV10": {"on_each_member's_sign": {"agree": 3, "disagree": 0}, "on_each_pair's_order": {"agree": 3, "disagree": 0}, "mean_difference": 1.25, "mean_absolute_difference_as_percent_of_the_mean_size": 8.3, "mean_absolute_difference_in_changes_between_members_as_percent_of_their_mean_size": 15.1}, "LDA against r²SCAN+rVV10": {"on_each_member's_sign": {"agree": 3, "disagree": 0}, "on_each_pair's_order": {"agree": 3, "disagree": 0}, "mean_difference": 0.847, "mean_absolute_difference_as_percent_of_the_mean_size": 5.6, "mean_absolute_difference_in_changes_between_members_as_percent_of_their_mean_size": 18.4}, "HSE06 against r²SCAN+rVV10": {"on_each_member's_sign": {"agree": 3, "disagree": 0}, "on_each_pair's_order": {"agree": 3, "disagree": 0}, "mean_difference": -0.08, "mean_absolute_difference_as_percent_of_the_mean_size": 0.5, "mean_absolute_difference_in_changes_between_members_as_percent_of_their_mean_size": 1.2}}}, {"quantity": "the wurtzite phase's e33, in C/m²", "methods_and_checks": [{"for": ["AlN", "Al0.75Sc0.25N"], "about": "DFT, for one domain at 0 K, from structures that the learned potential PET-MAD proposed. Each functional has its own relaxations. Against measurements, the constants e of stress-free cells in r²SCAN+rVV10 had errors of −13 to +24% (14 values) in AlN and its alloys."}, {"for": ["GaN"], "about": "DFT, for one domain at 0 K, from structures that the learned potential PET-MAD proposed. Each functional has its own relaxations. This quantity wasn't checked against measurements in GaN."}], "members": [{"member": "AlN", "r²SCAN+rVV10": 2.32, "r²SCAN": 2.24, "PBEsol": 2.48, "LDA": 2.54, "HSE06": 2.36}, {"member": "GaN", "r²SCAN+rVV10": 1.56, "r²SCAN": 1.42, "PBEsol": 1.52, "LDA": 1.73, "HSE06": 1.43}, {"member": "Al0.75Sc0.25N", "r²SCAN+rVV10": 2.94, "r²SCAN": 2.88, "PBEsol": 3.24, "LDA": 3.36, "HSE06": 3.0}], "agreement": {"margin": 0.015, "all methods": {"on_each_member's_sign": {"agree": 3, "disagree": 0}, "on_each_pair's_order": {"agree": 3, "disagree": 0}}, "r²SCAN against r²SCAN+rVV10": {"on_each_member's_sign": {"agree": 3, "disagree": 0}, "on_each_pair's_order": {"agree": 3, "disagree": 0}, "mean_difference": -0.0933, "mean_absolute_difference_as_percent_of_the_mean_size": 4.1, "mean_absolute_difference_in_changes_between_members_as_percent_of_their_mean_size": 5.8}, "PBEsol against r²SCAN+rVV10": {"on_each_member's_sign": {"agree": 3, "disagree": 0}, "on_each_pair's_order": {"agree": 3, "disagree": 0}, "mean_difference": 0.14, "mean_absolute_difference_as_percent_of_the_mean_size": 7.3, "mean_absolute_difference_in_changes_between_members_as_percent_of_their_mean_size": 24.6}, "LDA against r²SCAN+rVV10": {"on_each_member's_sign": {"agree": 3, "disagree": 0}, "on_each_pair's_order": {"agree": 3, "disagree": 0}, "mean_difference": 0.27, "mean_absolute_difference_as_percent_of_the_mean_size": 11.9, "mean_absolute_difference_in_changes_between_members_as_percent_of_their_mean_size": 18.1}, "HSE06 against r²SCAN+rVV10": {"on_each_member's_sign": {"agree": 3, "disagree": 0}, "on_each_pair's_order": {"agree": 3, "disagree": 0}, "mean_difference": -0.01, "mean_absolute_difference_as_percent_of_the_mean_size": 3.4, "mean_absolute_difference_in_changes_between_members_as_percent_of_their_mean_size": 13.8}}}, {"quantity": "the wurtzite phase's d33 with its plane clamped, in pm/V", "methods_and_checks": [{"for": ["AlN", "Al0.75Sc0.25N"], "about": "DFT, for one domain at 0 K, from structures that the learned potential PET-MAD proposed. Each functional has its own relaxations. Against measurements, the constants d of stress-free cells in r²SCAN+rVV10 had errors of −22 to +28% (9 values) in AlN and its alloys."}, {"for": ["GaN"], "about": "DFT, for one domain at 0 K, from structures that the learned potential PET-MAD proposed. Each functional has its own relaxations. This quantity wasn't checked against measurements in GaN."}], "members": [{"member": "AlN", "r²SCAN+rVV10": 8.58, "r²SCAN": 8.31, "PBEsol": 10.21, "LDA": 9.88, "HSE06": 8.97}, {"member": "GaN", "r²SCAN+rVV10": 5.54, "r²SCAN": 5.0, "PBEsol": 5.75, "LDA": 6.31, "HSE06": 5.05}, {"member": "Al0.75Sc0.25N", "r²SCAN+rVV10": 14.78, "r²SCAN": 14.52, "PBEsol": 18.88, "LDA": 18.79, "HSE06": 15.48}], "agreement": {"margin": 0.05, "all methods": {"on_each_member's_sign": {"agree": 3, "disagree": 0}, "on_each_pair's_order": {"agree": 3, "disagree": 0}}, "r²SCAN against r²SCAN+rVV10": {"on_each_member's_sign": {"agree": 3, "disagree": 0}, "on_each_pair's_order": {"agree": 3, "disagree": 0}, "mean_difference": -0.357, "mean_absolute_difference_as_percent_of_the_mean_size": 3.7, "mean_absolute_difference_in_changes_between_members_as_percent_of_their_mean_size": 3.0}, "PBEsol against r²SCAN+rVV10": {"on_each_member's_sign": {"agree": 3, "disagree": 0}, "on_each_pair's_order": {"agree": 3, "disagree": 0}, "mean_difference": 1.98, "mean_absolute_difference_as_percent_of_the_mean_size": 20.6, "mean_absolute_difference_in_changes_between_members_as_percent_of_their_mean_size": 42.1}, "LDA against r²SCAN+rVV10": {"on_each_member's_sign": {"agree": 3, "disagree": 0}, "on_each_pair's_order": {"agree": 3, "disagree": 0}, "mean_difference": 2.03, "mean_absolute_difference_as_percent_of_the_mean_size": 21.0, "mean_absolute_difference_in_changes_between_members_as_percent_of_their_mean_size": 35.1}, "HSE06 against r²SCAN+rVV10": {"on_each_member's_sign": {"agree": 3, "disagree": 0}, "on_each_pair's_order": {"agree": 3, "disagree": 0}, "mean_difference": 0.2, "mean_absolute_difference_as_percent_of_the_mean_size": 5.5, "mean_absolute_difference_in_changes_between_members_as_percent_of_their_mean_size": 12.9}}}, {"quantity": "the wurtzite phase's thickness coupling kt², in %", "methods_and_checks": [{"for": ["AlN", "Al0.75Sc0.25N"], "about": "DFT, for one domain at 0 K, from structures that the learned potential PET-MAD proposed. Each functional has its own relaxations. Against measurements, the coupling of stress-free cells in r²SCAN+rVV10 had errors of −4 to +94% (7 values) in AlN and its alloys."}, {"for": ["GaN"], "about": "DFT, for one domain at 0 K, from structures that the learned potential PET-MAD proposed. Each functional has its own relaxations. This quantity wasn't checked against measurements in GaN."}], "members": [{"member": "AlN", "r²SCAN+rVV10": 14.5, "r²SCAN": 13.8, "PBEsol": 16.6, "LDA": 16.7, "HSE06": 15.4}, {"member": "GaN", "r²SCAN+rVV10": 6.2, "r²SCAN": 5.1, "PBEsol": 5.9, "LDA": 7.5, "HSE06": 5.3}, {"member": "Al0.75Sc0.25N", "r²SCAN+rVV10": 22.1, "r²SCAN": 21.3, "PBEsol": 26.8, "LDA": 27.8, "HSE06": 23.3}], "agreement": {"margin": 0.15, "all methods": {"on_each_member's_sign": {"agree": 3, "disagree": 0}, "on_each_pair's_order": {"agree": 3, "disagree": 0}}, "r²SCAN against r²SCAN+rVV10": {"on_each_member's_sign": {"agree": 3, "disagree": 0}, "on_each_pair's_order": {"agree": 3, "disagree": 0}, "mean_difference": -0.867, "mean_absolute_difference_as_percent_of_the_mean_size": 6.1, "mean_absolute_difference_in_changes_between_members_as_percent_of_their_mean_size": 2.5}, "PBEsol against r²SCAN+rVV10": {"on_each_member's_sign": {"agree": 3, "disagree": 0}, "on_each_pair's_order": {"agree": 3, "disagree": 0}, "mean_difference": 2.17, "mean_absolute_difference_as_percent_of_the_mean_size": 16.6, "mean_absolute_difference_in_changes_between_members_as_percent_of_their_mean_size": 31.4}, "LDA against r²SCAN+rVV10": {"on_each_member's_sign": {"agree": 3, "disagree": 0}, "on_each_pair's_order": {"agree": 3, "disagree": 0}, "mean_difference": 3.07, "mean_absolute_difference_as_percent_of_the_mean_size": 21.5, "mean_absolute_difference_in_changes_between_members_as_percent_of_their_mean_size": 27.7}, "HSE06 against r²SCAN+rVV10": {"on_each_member's_sign": {"agree": 3, "disagree": 0}, "on_each_pair's_order": {"agree": 3, "disagree": 0}, "mean_difference": 0.4, "mean_absolute_difference_as_percent_of_the_mean_size": 7.0, "mean_absolute_difference_in_changes_between_members_as_percent_of_their_mean_size": 13.2}}}, {"quantity": "the wurtzite phase's C33, in GPa", "methods_and_checks": [{"for": ["AlN", "Al0.75Sc0.25N"], "about": "DFT, for one domain at 0 K, from structures that the learned potential PET-MAD proposed. Each functional has its own relaxations. Against measurements, the stiffness of stress-free cells in r²SCAN+rVV10 had errors of −16 to +14% (19 values) in AlN and its alloys."}, {"for": ["GaN"], "about": "DFT, for one domain at 0 K, from structures that the learned potential PET-MAD proposed. Each functional has its own relaxations. Against measurements, the stiffness of stress-free cells in r²SCAN+rVV10 had errors of −2 to +5% (5 values) in GaN."}], "members": [{"member": "AlN", "r²SCAN+rVV10": 270.0, "r²SCAN": 270.0, "PBEsol": 243.0, "LDA": 257.0, "HSE06": 264.0}, {"member": "GaN", "r²SCAN+rVV10": 282.0, "r²SCAN": 283.0, "PBEsol": 264.0, "LDA": 275.0, "HSE06": 284.0}, {"member": "Al0.75Sc0.25N", "r²SCAN+rVV10": 199.0, "r²SCAN": 198.0, "PBEsol": 172.0, "LDA": 179.0, "HSE06": 194.0}], "agreement": {"margin": 1.5, "all methods": {"on_each_member's_sign": {"agree": 3, "disagree": 0}, "on_each_pair's_order": {"agree": 3, "disagree": 0}}, "r²SCAN against r²SCAN+rVV10": {"on_each_member's_sign": {"agree": 3, "disagree": 0}, "on_each_pair's_order": {"agree": 3, "disagree": 0}, "mean_difference": 0.0, "mean_absolute_difference_as_percent_of_the_mean_size": 0.3, "mean_absolute_difference_in_changes_between_members_as_percent_of_their_mean_size": 2.4}, "PBEsol against r²SCAN+rVV10": {"on_each_member's_sign": {"agree": 3, "disagree": 0}, "on_each_pair's_order": {"agree": 3, "disagree": 0}, "mean_difference": -24.0, "mean_absolute_difference_as_percent_of_the_mean_size": 9.6, "mean_absolute_difference_in_changes_between_members_as_percent_of_their_mean_size": 10.8}, "LDA against r²SCAN+rVV10": {"on_each_member's_sign": {"agree": 3, "disagree": 0}, "on_each_pair's_order": {"agree": 3, "disagree": 0}, "mean_difference": -13.3, "mean_absolute_difference_as_percent_of_the_mean_size": 5.3, "mean_absolute_difference_in_changes_between_members_as_percent_of_their_mean_size": 15.7}, "HSE06 against r²SCAN+rVV10": {"on_each_member's_sign": {"agree": 3, "disagree": 0}, "on_each_pair's_order": {"agree": 3, "disagree": 0}, "mean_difference": -3.0, "mean_absolute_difference_as_percent_of_the_mean_size": 1.7, "mean_absolute_difference_in_changes_between_members_as_percent_of_their_mean_size": 9.6}}}]}